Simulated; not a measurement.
{"formula": "HfGaAl", "space_group": "Imma", "property": "electric field gradients and quadrupole couplings", "method": {"name": "r²SCAN", "program": "dft", "known_error": "In our tests on 74 crystals, 83 quadrupole couplings of various elements lay typically 10% from the measured ones, and within 25% four times in five, though small ones can be far off."}, "notes": ["The gradients are for atoms at rest. Vzz is the tensor's principal value of largest size. A coupling is the size of eQVzz/h, for the isotope's tabulated quadrupole moment Q (Stone, IAEA, INDC(NDS)-0833, 2021).", "Spin–orbit coupling is left out, which can move the gradients at and beside Hf. In our tests it moved some heavy elements' by next to nothing, and Bi's in Bi₂Se₃ by over half."], "caution": "Some of these results are doubtful; see the notes after them.", "structure": {"cell": {"a": 5.23, "b": 5.211, "c": 7.365}, "sites": [["Hf", "4e", 0, 0.25, 0.6215], ["Ga", "4a", 0, 0, 0], ["Al", "4c", 0.25, 0.25, 0.25]], "relaxed_in": "r²SCAN", "starting_structure": "a calculated one from the Alexandria database"}, "values": {"sites": {"Hf": {"Vzz_1e21_V_per_m2": 1.28, "asymmetry": 0.11, "isotope": "177Hf", "quadrupole_coupling_size_MHz": 104, "highest_NQR_line_MHz": 22.3}, "Ga": {"Vzz_1e21_V_per_m2": 3.1, "asymmetry": 0.41, "isotope": "69Ga", "quadrupole_coupling_size_MHz": 12.8, "highest_NQR_line_MHz": 6.59}, "Al": {"Vzz_1e21_V_per_m2": 1.23, "asymmetry": 0.85, "Vzz_axis": "at 31° to its shortest bond (to Ga)", "isotope": "27Al", "quadrupole_coupling_size_MHz": 4.37, "highest_NQR_line_MHz": 1.18}}}, "ground_state": {"method": "r²SCAN", "program": "dft", "energy_above_hull_meV_per_atom": 27, "magnetic_order": "none"}, "notes_on_the_results": {"notes": ["By Löwdin's projections, Al's p orbital along the axis of Vzz holds 0.64 electrons, and the two across it 0.80 each on average. These counts move charge from anions to cations, so they compare only between sites with like neighbours, and to about 0.03 electron. In our tests an imbalance of under 0.2 electron followed the gradient poorly.", "At Hf and Ga, a coarser mesh of k-points may change the gradient by up to a quarter, or by 0.04 × 10²¹ V/m² where it is small.", "Where the asymmetry is near 1, Vzz's sign and axis say little."]}, "run_times": {"this_property": ["r²SCAN single point with electric field gradients (6 atoms, 16×16×16 k-mesh): 9 s on 16 vCPUs (AMD EPYC).", "r²SCAN single point with electric field gradients (6 atoms, 12×12×12 k-mesh): 15 s on 4 vCPUs (AMD EPYC).", "r²SCAN single point (6 atoms, 10×10×10 k-mesh): 29 s on 4 vCPUs (Intel Xeon).", "Together these used 5.3 vCPU-minutes."]}}